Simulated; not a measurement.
{"formula": "Zn2In2S5", "space_group": "R3m", "property": "refractive index and optical absorption", "method": {"name": "r²SCAN+rVV10 by independent particles, moved to HSE06's gap, without excitons, local fields, phonons or spin–orbit coupling", "program": "dft", "known_error": "In our tests on 54 crystals with direct gaps over 1.2 eV, it missed the refractive index measured below the gap by 3% on average, while Abbe numbers were about a quarter too high, and absorption near the edge was often only half the measured."}, "caution": "Some of these results are doubtful; see the notes after them.", "values": {"refractive_index_at_long_wavelengths": 2.61, "electronic_permittivity": 6.82, "refractive_index_at_589_nm": 2.83, "refractive_index_at_589_nm_by_polarisation": {"across c": 2.76, "along c": 3.0}, "birefringence_at_long_wavelengths": 0.183, "birefringence_at_589_nm": 0.244, "abbe_number": null, "onset_of_direct_absorption_at_1_per_μm_eV": 0.94, "onset_above_band_gap_eV": 0.08, "onset_of_direct_absorption_at_10_per_μm_eV": 2.32, "direct_absorption_at_589_nm_per_μm": 5.6, "efficiency_of_an_ideal_solar_cell_0.5_μm_thick_by_direct_absorption_percent": 22.2}, "structure": {"cell": {"a": 3.864, "c": 45.492}, "sites": [["Zn", "3a", 0, 0, 0], ["Zn", "3a", 0, 0, 0.1691], ["In", "3a", 0, 0, 0.407], ["In", "3a", 0, 0, 0.585], ["S", "3a", 0, 0, 0.0961], ["S", "3a", 0, 0, 0.2233], ["S", "3a", 0, 0, 0.3522], ["S", "3a", 0, 0, 0.4887], ["S", "3a", 0, 0, 0.951]], "relaxed_in": "r²SCAN+rVV10", "starting_structure": "a calculated one from the Materials Project"}, "ground_state": {"method": "r²SCAN+rVV10", "program": "dft", "energy_above_hull_meV_per_atom": 86, "magnetic_order": "none"}, "notes_on_the_results": {"notes": ["Every transition is moved up by 0.50 eV, which makes the least direct gap 0.86 eV, as in HSE06. That is also its band gap.", "The transition across r²SCAN+rVV10's least direct gap, at Γ, is weak: its Kane energy 2|p|²/m is 0.74 eV, as a mean over polarisations (1.1 across c and 0.00 along c). That is summed over the 2 transitions within about 0.03 eV of the lowest. The first transition at that point whose mean Kane energy is 1 eV or more lies 0.77 eV higher.", "Some polarisation reaches 1 per μm at 0.89 eV, and each has done so by 1.62 eV. But they don't all reach it at once until 1.90 eV. By axis, it is first reached at 0.89 eV across c and 1.61 eV along c.", "Up to 8 eV, the mean ε₂, smoothed, has peaks of 0.56 at 1.1 eV, 2.7 at 2.4 eV, 7.6 at 5.1 eV and 9.9 at 7.1 eV.", "Light of 589 nm lies above the direct gap, so the index there is the real part of a complex one, which we haven't tested and which can change fast with the wavelength. The mean index doesn't rise from 656 nm to 486, where it is 2.82 and 2.55, so it has no Abbe number.", "Sunlight (AM1.5G) offers 52.1 mA/cm² above the band gap of 0.86 eV, of which a film 500 nm thick on a mirror, with no reflection at its front, absorbs 42.2. With only the radiative loss of a perfect absorber with that gap, a film's efficiency would be 22.2%. That is as uncertain as the absorption near the edge.", "The shift exceeds the gap that it corrects, so the strength of the absorption near the edge is uncertain. Local fields would lower the index and the absorption most for light polarised perpendicular to its layers. In our tests on four layered semiconductors, that index less the one within the layers was 0.2 to 0.6 too high, so a large birefringence may be half the real one, and a small one many times too small or of the wrong sign.", "The onsets share the error of HSE06's gap. In our tests on 27 semiconductors to which it gave under 1 eV, HSE06 missed the measured gap by 0.2 eV on average.", "The remaining notes are on the crystal's structure and ground state.", "In r²SCAN+rVV10, a gap as narrow as this crystal's is often half the real one, or less."]}, "run_times": {"this_property": ["HSE06 single point with band energies (9 atoms, 100 k-points, bands at 1 k-point): 82 s on 16 vCPUs (Intel Xeon).", "r²SCAN+rVV10 single point with independent-particle optics, 2 runs (9 atoms, 196 k-points): 20 s (1 k-point for the optics, 12 empty bands) and 93 s (38 empty bands) on 4 vCPUs (AMD EPYC).", "Together these used 29 vCPU-minutes."]}}